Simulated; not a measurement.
{"formula": "HfZrTiRh", "space_group": "Imm2", "property": "magnetic ground state among collinear orders", "method": {"name": "r²SCAN", "program": "dft", "known_error": "On metals with no moment on V to Ni or in an f shell in our tests, it told rightly whether a magnet has a net moment or is an antiferromagnet in 4 of 7, gave moments to 7 of 18 that have no magnetic order, and made weak magnets' moments several times too large. Its competing phases and elements may have used any of our builds. Put on one zero, their energies agreed within 0.13 meV per atom in nine of ten, but about one magnetic run in fifty ended in another state."}, "notes": ["The moments are spins alone, and a site's is that within a sphere whose radius is about 0.4 of its atom's shortest bond.", "The values with spin–orbit coupling rest on a further run, with no atom moved and the spins started along c. All the others leave it out.", "r²SCAN can give a metal moments that are too large, or that the real one lacks, and can choose the wrong order."], "caution": "Some of these results are doubtful; see the notes after them.", "values": {"magnetic_order": "antiferromagnetic", "kind_of_order_is_decided_in_this_method": true, "net_moment_μB_per_formula_unit": 0.0, "site_moments_μB": {"Zr": [0.06, -0.06], "Ti": [0.65, -0.65]}, "with_spin_orbit": {"sizes_of_spin_moments_μB": {"Ti": 0.65}}, "without_it_on_the_same_k_points": {"sizes_of_spin_moments_μB": {"Ti": 0.65}}, "list_of_orders": [{"order": "spins opposed in none of the Ti–Ti pairs at 3.32 Å, all of the Ti–Zr pairs at 4.51 Å and none of the Ti–Ti pairs at 4.56 Å (0.2 μB on Zr and 0.5 μB on Ti)", "energy_meV_per_magnetic_atom": -5.6}, {"order": "the ground state's order (spins opposed in all of the Ti–Ti pairs at 3.32 Å and none at 4.56 Å)", "energy_meV_per_magnetic_atom": -3.2}, {"order": "parallel spins (0.2 μB on Zr and 0.4 μB on Ti)", "energy_meV_per_magnetic_atom": 0}]}, "structure": {"cell": {"a": 3.309, "b": 4.559, "c": 9.751}, "sites": [["Hf", "2a", 0, 0, 0], ["Zr", "2b", 0, 0.5, 0.2338], ["Ti", "2b", 0, 0.5, 0.7669], ["Rh", "2a", 0, 0, 0.4937]], "relaxed_in": "r²SCAN", "starting_structure": "a calculated one from the Alexandria database"}, "ground_state": {"method": "r²SCAN", "program": "dft", "energy_above_hull_meV_per_atom": 65}, "notes_on_the_results": {"notes": ["By their coarse meshes of k-points, the list's energies can be several meV off.", "Spins are opposed in all of the Ti–Ti pairs at 3.31 Å and in none at 4.56 Å. The spins form alternating (101) layers, 3.1 Å apart.", "This is the lowest state found from 13 collinear starts. The list's distances and energies, per Ti, are from rougher runs with fewer k-points, on the structure relaxed from parallel spins. With the two compared states relaxed and with the full k-points, this state lies 8.0 meV per Ti below parallel spins. The order that is lowest in the list ends 1.5 meV per Ti above this one. The list leaves out further states, from +1.3 up.", "In its magnetic order, a distortion strains the crystal by up to 0.4%, which is averaged out in the structure that is given."]}}